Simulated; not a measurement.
{"formula": "Cs2TlSb2Cl9", "space_group": "P-3m1", "property": "refractive index and optical absorption", "method": {"name": "r²SCAN+rVV10 by independent particles, moved to HSE06's gap, without excitons, local fields, phonons or spin–orbit coupling", "program": "dft", "known_error": "In our tests on 54 crystals with direct gaps over 1.2 eV, it missed the refractive index measured below the gap by 3% on average, while Abbe numbers were about a quarter too high, and absorption near the edge was often only half the measured."}, "notes": ["If p, d or f levels of Tl and Sb form a band edge, spin–orbit coupling mixes them, which can shrink the spread between polarisations.", "The onsets share the error of HSE06's gap. In our tests on ten halides of Tl or Pb, HSE06 without spin–orbit coupling missed the measured gap by 0.3 eV on average, either way.", "In our tests on five halides of Tl or Pb, HSE06's gap with the coupling was 0.4 to 1.0 eV narrower than the measured one.", "The remaining notes are on the crystal's structure and ground state.", "Without spin–orbit coupling, the gap in r²SCAN+rVV10 of a halide of Tl or Pb is typically about 10% too narrow.", "With spin–orbit coupling a gap in r²SCAN+rVV10 is usually too narrow, so it needn't be nearer the real one than the gap without."], "caution": "Some of these results are doubtful; see the notes after them.", "values": {"refractive_index_at_long_wavelengths": 2.06, "electronic_permittivity": 4.25, "refractive_index_at_589_nm": 2.2, "refractive_index_at_589_nm_by_polarisation": {"across c": 2.21, "along c": 2.19}, "birefringence_at_long_wavelengths": 0.008, "birefringence_at_589_nm": 0.017, "abbe_number": 8.4, "onset_of_direct_absorption_at_1_per_μm_eV": 3.0, "onset_above_band_gap_eV": 0.09, "onset_of_direct_absorption_at_10_per_μm_eV": 3.21, "direct_absorption_at_589_nm_per_μm": 0, "efficiency_of_an_ideal_solar_cell_0.5_μm_thick_by_direct_absorption_percent": 4.4}, "structure": {"cell": {"a": 7.386, "c": 9.246}, "sites": [["Cs", "2d", "1/3", "2/3", 0.3327], ["Tl", "1a", 0, 0, 0], ["Sb", "2d", "1/3", "2/3", 0.8094], ["Cl", "3e", 0.5, 0, 0], ["Cl", "6i", 0.1675, 0.8325, 0.6639]], "relaxed_in": "r²SCAN+rVV10", "starting_structure": "a calculated one, made by putting other elements into a structure from the Materials Project or the Crystallography Open Database and relaxing it with the learned potential PET-OMat"}, "ground_state": {"method": "r²SCAN+rVV10", "program": "dft", "energy_above_hull_meV_per_atom": 18, "magnetic_order": "none"}, "notes_on_the_results": {"notes": ["Every transition is moved up by 0.46 eV, which makes the least direct gap 2.96 eV, as in HSE06. The band gap in HSE06 is 2.90 eV, and without phonons nothing is absorbed between the two.", "The transition across r²SCAN+rVV10's least direct gap, at Γ, is allowed: its Kane energy 2|p|²/m is 2.10 eV, as a mean over polarisations (0.00 across c and 6.3 along c).", "Some polarisation reaches 1 per μm at 2.96 eV, and at 3.15 eV all of them do, a spread of 0.18 eV. By axis, it is first reached at 3.15 eV across c and 2.96 eV along c.", "Up to 10 eV, the mean ε₂, smoothed by 0.1 eV, has peaks of 4.6 at 3.8 eV, 2.3 at 4.9 eV, 6.7 at 6.4 eV and 4.2 at 9.5 eV.", "Sunlight (AM1.5G) offers 2.4 mA/cm² above the band gap of 2.90 eV, of which a film 500 nm thick on a mirror, with no reflection at its front, absorbs 1.8 by direct transitions. With only the radiative loss of a perfect absorber with that gap, a film's efficiency would be 4.4%.", "Spin–orbit coupling, which is left out, narrows the least direct gap by 0.18 eV, and may move the onsets by as much."]}, "run_times": {"this_property": ["HSE06 single point with band energies (14 atoms, 18 k-points, bands at 3 k-points): 38 s on 16 vCPUs (Intel Xeon).", "r²SCAN+rVV10 single point with independent-particle optics (14 atoms, 36 k-points, 138 bands, k·p interpolation between the k-points): 47 s on 4 vCPUs (Intel Xeon).", "r²SCAN+rVV10 single point with independent-particle optics (14 atoms, 36 k-points, 1 k-point for the optics, 32 empty bands): 39 s on 4 vCPUs (Intel Xeon).", "Together these used 16 vCPU-minutes."]}}